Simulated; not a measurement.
{"material": "amorphous SiO₂/largely crystalline HfO₂ with an oxide layer of 75% In and 25% Sr", "family": "dipole layers between amorphous silica and largely crystalline hafnia", "design": {"dopant": "In", "codopant": "Sr", "share": 25}, "added_cations_1e14_per_cm2": {"In": 5.44, "Sr": 1.81}, "method": "Learned potentials made this structure. NEP89 quenched the two films, and PET-MAD relaxed them, and then, with every mass set to 25 u, melted the middle of the stack at 5000 K, held it at 3200 K for 4.5 ps, cooled it to 1400 K in 9 ps and then to 100 K, and relaxed it. r²SCAN at 500 eV (PAW, Γ point, dipole correction) then relaxed it for up to 12 steps, towards 0.12 eV/Å. Atoms tagged 0 stayed where the potentials put them, and those tagged 2 moved as one body. The undoped stacks' and crystalline oxides' values were calculated beforehand in the DFT code, with the same PAW files. A threshold shift is the vacuum step of a blank, which is the same stack with a layer of HfO₂, less this stack's.", "check_against_measurements": "This method missed its check: for six elements, differences between mean shifts were 0.32 V off, where 0.25 was allowed and predicting no change gives 0.44. That supports a large change's direction, and not its size. The other quantities are unchecked. No measured shift was compared for In. Measured with Sr alone, in other stacks: the most negative of five caps of unknown dose (Kirsch et al., Applied Physics Letters, 2008), whose shifts were 0.25 to 0.6 V in size (Sivasubramani et al., VLSI Symposium 2007).", "limits": "There is no silicon channel, gate metal or fixed charge, and the layer was put at the interface by hand. The potentials have no explicit long-range electrostatics. PET-MAD's energies favour large dipoles more than r²SCAN's do, so it probably exaggerates differences between layers. The slab's free faces can set its gap. The melt's height is fixed by an assumed volume for each oxide, which the added thickness mostly repeats.", "note": "This is one small glass. Its step scatters from glass to glass by 0.6 to 1.2 V, depending on the layer, so only the mean of many is a prediction. A state's shares are as the DFT code divides it among the atoms, and another division would give other shares.", "zero_of_the_shifts": "The blank only adds HfO₂ to HfO₂, which should shift nothing, yet its vacuum step lies 0.26 ± 0.05 V from that of the stack with no layer, for an unknown cause. So the zero of these shifts is unsure by about that much, and those from the blank were mostly more negative than the measured ones.", "threshold_shift_of_all_cells_V": {"mean": -0.549, "standard_error": 0.076, "cells": 127, "mean_from_the_stack_with_no_layer": -0.278}, "r2SCAN": {"vacuum_step_hafnia_less_silica_eV": -0.178, "slab_gap_eV": 2.9, "highest_filled_state_shares": {"O": 0.95, "Si": 0.0, "Hf": 0.05, "Sr": 0.0, "In": 0.0}, "lowest_empty_state_shares": {"O": 0.58, "Si": 0.03, "Hf": 0.05, "Sr": 0.02, "In": 0.33}, "threshold_shift_V": -1.249, "largest_force_left_eV_per_angstrom": 0.066, "dopants": {"In": {"effective_coordination_number": 4.57, "oxygen_bond_angstrom": 2.12, "share_of_its_oxygens_on_Si": 0.18, "share_of_its_oxygens_on_Hf": 0.86}, "Sr": {"effective_coordination_number": 5.71, "oxygen_bond_angstrom": 2.563, "share_of_its_oxygens_on_Si": 0.38, "share_of_its_oxygens_on_Hf": 0.69}}, "Si_O_Si_bridges": 44, "oxygens_on_one_Si": 8, "O_O_bonds": 0}, "structure_from_the_learned_potentials": {"cell_angstrom": [10.5, 10.5, 29.0], "elements": "O Si Si Si O O O Si O O O Si Si O Si O Si Si Si O Si O O Si O O O Si Si O O O O O Si O O Si O O Si O O O O Si O O Si O O O O Si O Si O O O Si Si O O Si O O O O O O O O O O O O O O O Hf O O O Hf O O O Hf O O Hf O Hf O O O O Hf O O O Hf O O Hf O O Hf Hf Hf O O O Hf O Hf O O O O O Hf Hf Hf Hf O O O Hf Hf O O Hf O O O Hf Hf Hf O Hf O O O O O Sr In In In O O In O O O O Sr In O O O In", "tags": "0011110000011011100100011010011000111010011111001101010011111000110111101221211111121212122121112112222112212112212122121212211112221222112122211111111111111111111", "positions_angstrom": [[3.377, 3.662, 5.865], [4.443, 4.417, 6.849], [7.118, 6.515, 9.06], [1.288, 1.508, 13.904], [6.444, 4.778, 13.092], [1.665, 6.341, 11.682], [4.053, 10.207, 8.314], [3.452, 9.07, 7.311], [10.32, 10.194, 5.679], [0.429, 7.787, 6.962], [9.6, 4.135, 7.176], [3.517, 9.008, 11.907], [4.715, 0.43, 9.654], [0.727, 4.237, 5.221], [6.5, 4.446, 14.734], [1.897, 8.974, 11.666], [0.93, 7.774, 11.237], [1.226, 7.245, 8.31], [0.24, 4.218, 8.295], [3.443, 5.712, 13.467], [5.361, 7.169, 6.793], [0.87, 9.965, 8.134], [9.397, 2.346, 5.188], [8.398, 8.077, 11.294], [0.724, 1.125, 10.073], [4.699, 8.564, 6.407], [8.197, 1.91, 10.821], [9.644, 3.925, 5.59], [10.428, 0.563, 8.809], [0.333, 0.213, 13.962], [9.007, 10.453, 9.297], [4.219, 6.012, 6.726], [7.773, 5.666, 7.821], [6.551, 6.678, 5.801], [1.264, 2.22, 11.124], [5.642, 3.023, 15.023], [9.881, 3.711, 9.558], [0.819, 9.331, 6.633], [4.346, 2.017, 9.956], [2.749, 7.837, 8.149], [1.814, 3.294, 6.068], [8.18, 7.55, 9.76], [2.015, 1.652, 12.419], [2.601, 1.246, 14.849], [8.004, 4.277, 15.36], [3.354, 6.029, 11.901], [6.019, 4.172, 6.456], [0.948, 5.666, 8.407], [7.826, 0.37, 10.315], [6.356, 0.375, 9.635], [9.992, 1.498, 7.555], [9.938, 7.962, 11.852], [1.41, 1.772, 5.658], [3.684, 3.533, 9.872], [2.364, 9.515, 6.183], [7.235, 5.285, 6.311], [4.036, 7.474, 11.547], [2.118, 3.272, 10.252], [0.632, 7.81, 9.676], [9.169, 3.226, 10.93], [7.215, 5.458, 11.846], [4.112, 3.984, 8.374], [5.928, 7.349, 8.321], [10.37, 1.303, 5.974], [6.604, 5.566, 10.313], [10.466, 2.901, 11.832], [1.483, 3.366, 7.666], [7.909, 9.644, 11.438], [4.203, 10.051, 10.896], [8.521, 4.503, 11.656], [3.918, 4.818, 10.919], [8.346, 4.826, 5.195], [1.597, 3.759, 19.595], [3.399, 5.235, 21.995], [10.398, 10.484, 21.992], [8.678, 1.34, 20.098], [6.897, 7.762, 21.804], [7.047, 7.215, 17.716], [6.844, 10.007, 17.055], [8.527, 0.106, 18.289], [4.807, 8.752, 18.912], [7.159, 9.677, 19.463], [0.59, 2.879, 14.458], [10.398, 3.761, 23.38], [1.468, 1.316, 20.159], [8.647, 2.467, 23.752], [8.537, 3.872, 19.494], [1.648, 1.097, 22.274], [10.279, 1.376, 17.982], [5.147, 7.719, 23.76], [3.399, 3.759, 23.377], [3.763, 9.484, 13.407], [5.15, 1.096, 22.274], [2.202, 7.656, 15.101], [3.355, 0.769, 18.529], [2.488, 4.708, 15.683], [3.397, 2.508, 21.791], [10.277, 2.767, 19.558], [5.263, 1.216, 20.138], [1.652, 4.907, 23.811], [3.398, 10.481, 21.988], [8.648, 6.353, 22.291], [1.647, 2.467, 23.745], [4.632, 0.593, 16.236], [3.419, 7.361, 19.5], [8.648, 10.164, 23.808], [10.399, 5.237, 21.999], [6.748, 7.756, 19.618], [10.397, 9.016, 23.387], [5.322, 0.095, 18.42], [0.214, 6.719, 17.848], [5.148, 2.466, 23.746], [10.391, 2.512, 21.793], [9.204, 9.694, 14.636], [5.149, 4.906, 23.81], [1.42, 0.025, 18.593], [10.389, 7.764, 21.805], [8.645, 7.72, 23.766], [4.6, 8.24, 15.836], [6.897, 2.51, 21.792], [5.178, 6.56, 20.189], [8.648, 1.1, 22.277], [6.842, 2.78, 19.74], [5.15, 6.348, 22.288], [6.9, 3.759, 23.379], [8.512, 1.256, 15.137], [10.058, 9.473, 19.095], [1.665, 6.433, 20.19], [3.696, 6.356, 15.531], [3.398, 9.015, 23.383], [6.9, 5.235, 21.996], [1.649, 10.162, 23.805], [0.07, 7.642, 19.701], [5.147, 10.162, 23.806], [1.645, 7.72, 23.758], [8.65, 4.908, 23.812], [3.301, 9.692, 15.32], [3.416, 2.594, 19.6], [6.898, 9.014, 23.386], [1.945, 8.8, 19.425], [1.648, 6.35, 22.288], [6.899, 10.482, 21.992], [3.396, 7.76, 21.803], [8.649, 6.873, 20.016], [10.403, 3.905, 17.433], [6.935, 1.714, 18.009], [8.552, 5.438, 17.661], [1.787, 4.86, 17.791], [3.647, 2.756, 15.813], [6.55, 1.015, 15.559], [5.125, 3.706, 19.635], [3.222, 6.452, 17.674], [0.553, 8.111, 16.367], [9.406, 9.594, 16.589], [9.824, 7.753, 14.719], [1.81, 9.768, 16.716], [7.213, 9.452, 14.46], [0.779, 5.468, 13.964], [6.633, 8.181, 15.993], [3.271, 3.264, 17.702], [7.607, 6.999, 12.237], [5.691, 5.687, 15.434], [9.629, 2.739, 15.946]]}, "structure_after_r2SCAN": {"cell_angstrom": [10.5, 10.5, 29.0], "elements": "O Si Si Si O O O Si O O O Si Si O Si O Si Si Si O Si O O Si O O O Si Si O O O O O Si O O Si O O Si O O O O Si O O Si O O O O Si O Si O O O Si Si O O Si O O O O O O O O O O O O O O O Hf O O O Hf O O O Hf O O Hf O Hf O O O O Hf O O O Hf O O Hf O O Hf Hf Hf O O O Hf O Hf O O O O O Hf Hf Hf Hf O O O Hf Hf O O Hf O O O Hf Hf Hf O Hf O O O O O Sr In In In O O In O O O O Sr In O O O In", "tags": "0011110000011011100100011010011000111010011111001101010011111000110111101221211111121212122121112112222112212112212122121212211112221222112122211111111111111111111", "positions_angstrom": [[3.377, 3.662, 5.865], [4.443, 4.417, 6.849], [7.116, 6.505, 9.062], [1.473, 1.218, 13.845], [6.578, 4.605, 13.019], [1.687, 6.308, 11.662], [4.053, 10.207, 8.314], [3.452, 9.07, 7.311], [10.32, 10.194, 5.679], [0.429, 7.787, 6.962], [9.6, 4.135, 7.176], [3.594, 8.908, 11.832], [4.75, 0.407, 9.641], [0.727, 4.237, 5.221], [6.691, 4.182, 14.647], [1.969, 8.922, 11.619], [0.945, 7.749, 11.246], [1.226, 7.245, 8.31], [0.24, 4.218, 8.295], [3.541, 5.581, 13.368], [5.361, 7.169, 6.793], [0.87, 9.965, 8.134], [9.397, 2.346, 5.188], [8.386, 8.068, 11.288], [0.719, 1.09, 10.081], [4.699, 8.564, 6.407], [8.247, 1.892, 10.849], [9.644, 3.925, 5.59], [10.428, 0.563, 8.809], [0.552, -0.098, 13.845], [9.011, 10.448, 9.284], [4.219, 6.012, 6.726], [7.773, 5.666, 7.821], [6.551, 6.678, 5.801], [1.311, 2.157, 11.127], [5.848, 2.756, 14.899], [9.928, 3.641, 9.546], [0.819, 9.331, 6.633], [4.364, 1.98, 9.931], [2.749, 7.837, 8.149], [1.814, 3.294, 6.068], [8.175, 7.544, 9.751], [2.112, 1.508, 12.342], [2.805, 0.958, 14.748], [8.198, 3.977, 15.24], [3.382, 5.97, 11.836], [6.019, 4.172, 6.456], [0.948, 5.666, 8.407], [7.843, 0.368, 10.311], [6.388, 0.397, 9.604], [9.992, 1.498, 7.555], [9.941, 8.034, 11.843], [1.41, 1.772, 5.658], [3.698, 3.487, 9.854], [2.364, 9.515, 6.183], [7.235, 5.285, 6.311], [4.076, 7.386, 11.42], [2.141, 3.215, 10.244], [0.624, 7.788, 9.682], [9.239, 3.198, 10.94], [7.283, 5.401, 11.81], [4.112, 3.984, 8.374], [5.928, 7.349, 8.321], [10.37, 1.303, 5.974], [6.632, 5.52, 10.292], [10.541, 2.883, 11.848], [1.483, 3.366, 7.666], [7.886, 9.632, 11.41], [4.288, 9.99, 10.868], [8.644, 4.537, 11.585], [3.944, 4.764, 10.864], [8.346, 4.826, 5.195], [1.814, 3.338, 19.487], [3.624, 4.795, 21.851], [10.623, 10.044, 21.848], [8.903, 0.912, 19.952], [7.123, 7.322, 21.66], [7.299, 6.857, 17.585], [7.049, 9.623, 16.902], [8.741, -0.307, 18.15], [5.023, 8.358, 18.797], [7.377, 9.275, 19.321], [0.76, 2.562, 14.415], [10.624, 3.321, 23.236], [1.681, 0.904, 20.029], [8.872, 2.027, 23.608], [8.76, 3.456, 19.402], [1.874, 0.657, 22.13], [10.484, 0.983, 17.842], [5.373, 7.279, 23.616], [3.624, 3.319, 23.233], [3.92, 9.277, 13.335], [5.376, 0.656, 22.13], [2.426, 7.41, 15.051], [3.573, 0.373, 18.412], [2.705, 4.407, 15.56], [3.622, 2.068, 21.647], [10.5, 2.362, 19.45], [5.51, 0.8, 19.987], [1.878, 4.467, 23.667], [3.624, 10.041, 21.844], [8.874, 5.913, 22.148], [1.873, 2.027, 23.601], [4.855, 0.308, 16.135], [3.649, 6.975, 19.404], [8.874, 9.724, 23.664], [10.625, 4.797, 21.855], [6.972, 7.356, 19.487], [10.623, 8.576, 23.243], [5.534, -0.317, 18.28], [0.431, 6.32, 17.705], [5.374, 2.026, 23.602], [10.616, 2.072, 21.649], [9.439, 9.304, 14.47], [5.374, 4.466, 23.666], [1.628, -0.374, 18.486], [10.615, 7.324, 21.661], [8.871, 7.28, 23.622], [4.822, 7.965, 15.753], [7.122, 2.07, 21.648], [5.405, 6.147, 20.041], [8.873, 0.66, 22.133], [7.075, 2.354, 19.608], [5.376, 5.908, 22.144], [7.125, 3.319, 23.236], [8.722, 0.897, 14.978], [10.276, 9.05, 18.925], [1.888, 6.013, 20.032], [3.885, 6.092, 15.467], [3.624, 8.575, 23.239], [7.126, 4.795, 21.852], [1.875, 9.722, 23.661], [0.293, 7.235, 19.567], [5.373, 9.722, 23.662], [1.871, 7.28, 23.614], [8.876, 4.468, 23.668], [3.508, 9.406, 15.256], [3.643, 2.188, 19.462], [7.124, 8.574, 23.242], [2.157, 8.4, 19.308], [1.874, 5.91, 22.144], [7.125, 10.042, 21.848], [3.622, 7.32, 21.659], [8.872, 6.455, 19.869], [10.612, 3.522, 17.354], [7.209, 1.343, 17.829], [8.75, 5.039, 17.582], [1.987, 4.497, 17.699], [3.868, 2.483, 15.683], [6.783, 0.73, 15.508], [5.363, 3.279, 19.465], [3.436, 6.095, 17.563], [0.745, 7.776, 16.279], [9.603, 9.206, 16.425], [10.102, 7.372, 14.568], [1.984, 9.476, 16.595], [7.479, 9.044, 14.301], [0.93, 5.151, 13.919], [6.867, 7.801, 15.844], [3.453, 2.907, 17.584], [7.624, 6.952, 12.209], [5.891, 5.429, 15.354], [9.832, 2.323, 15.902]]}, "run_times": ["melt and quench of 2 cells with the learned potential PET-MAD, 64 runs (163 atoms): 2,027 to 4,912 s each on 4 vCPUs (AMD EPYC, Intel Xeon).", "r²SCAN relaxation, 127 runs (163 atoms): 136 to 1,043 s each on 16 vCPUs (AMD EPYC, Intel Xeon).", "HSE06 single point, 4 runs (163 atoms): 420 to 833 s each on 16 vCPUs (AMD EPYC, Intel Xeon)."]}